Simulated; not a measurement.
{"material": "amorphous SiO₂/largely crystalline HfO₂ with an oxide layer of Te, at 10.9×10¹⁴ cations/cm²", "family": "thinner and thicker dipole layers between amorphous silica and largely crystalline hafnia", "design": {"dopant": "Te", "codopant": null, "share": 50, "cations": 12}, "added_cations_1e14_per_cm2": {"Te": 10.88}, "method": "Learned potentials made this structure. NEP89 quenched the two films, and PET-MAD relaxed them, and then, with every mass set to 25 u, melted the middle of the stack at 5000 K, held it at 3200 K for 4.5 ps, cooled it to 1400 K in 9 ps and then to 100 K, and relaxed it. r²SCAN at 500 eV (PAW, Γ point, dipole correction) then relaxed it for up to 12 steps, towards 0.12 eV/Å. Atoms tagged 0 stayed where the potentials put them, and those tagged 2 moved as one body. The undoped stacks' and crystalline oxides' values were calculated beforehand in the DFT code, with the same PAW files. A threshold shift is the vacuum step of a blank, which is the same stack with a layer of HfO₂, less this stack's. The blank's layer has as many cations as this one. What HSE06 adds to the blank is taken from a blank with eight. No cell was tested for whether bonds still join the silica to the hafnia.", "check_against_measurements": "At this dose the method failed its check. With La, Al and Y, mean shifts from the blank were 0.37 V off, where predicting no shift gives 0.29, though the three came out in the measured order. From the stack with no layer, which wasn't the check's zero, they were 0.20 V off. The measured values were interpolated or scaled from other doses, and the other elements and quantities are unchecked at this one. No measured shift was compared for Te.", "limits": "There is no silicon channel, gate metal or fixed charge, and the layer was put at the interface by hand. The potentials have no explicit long-range electrostatics. PET-MAD's energies favour large dipoles more than r²SCAN's do, so it probably exaggerates differences between layers. The slab's free faces can set its gap. The melt's height is fixed by an assumed volume for each oxide, which the added thickness mostly repeats.", "note": "This is one small glass. Its step scatters from glass to glass by 0.6 to 1.2 V, depending on the layer, so only the mean of many is a prediction. A state's shares are as the DFT code divides it among the atoms, and another division would give other shares.", "zero_of_the_shifts": "The blank only adds HfO₂ to HfO₂, which should shift nothing, yet its vacuum step lies 0.41 ± 0.05 V from that of the stack with no layer, for an unknown cause. So the zero of these shifts is unsure by about that much, and those from the blank were mostly more negative than the measured ones.", "threshold_shift_of_all_cells_V": {"mean": -0.941, "standard_error": 0.08, "cells": 128, "mean_from_the_stack_with_no_layer": -0.531}, "r2SCAN": {"vacuum_step_hafnia_less_silica_eV": -1.579, "slab_gap_eV": 2.753, "highest_filled_state_shares": {"O": 0.72, "Si": 0.02, "Hf": 0.0, "Te": 0.25}, "lowest_empty_state_shares": {"O": 0.42, "Si": 0.0, "Hf": 0.03, "Te": 0.55}, "threshold_shift_V": -0.492, "largest_force_left_eV_per_angstrom": 0.262, "dopants": {"Te": {"effective_coordination_number": 3.39, "oxygen_bond_angstrom": 1.933, "share_of_its_oxygens_on_Si": 0.22, "share_of_its_oxygens_on_Hf": 0.58}}, "Si_O_Si_bridges": 43, "oxygens_on_one_Si": 10, "O_O_bonds": 0}, "structure_from_the_learned_potentials": {"cell_angstrom": [10.5, 10.5, 32.0], "elements": "O O O Si O O Si Si O O O O O O Si O O Si Si O O O Si O O Si Si Si Si O O O Si Si O O O O O O O O O Si O Si O O O O O O Si Si Si O Si O Si O Si O O Si O Si Si O O O O O O O Hf Hf O O O Hf O O O Hf O Hf Hf O O O O Hf O Hf O O Hf O Hf O Hf O O Hf O Hf O O O O O O Hf O O O O Hf Hf Hf O O O O O Hf O Hf O O O Hf Hf Hf O O Hf O Hf O O O O O Te O O O O O O Te Te O Te O O Te Te Te O O O O Te Te O O O O Te O O O O O O Te O Te", "tags": "010101000100110001111001111100000010100001110011001100111000000011110011212111122111122221111111211112222122122221112211222111121211211221221121111111111111111111111111111111111111", "positions_angstrom": [[1.491, 1.993, 8.86], [2.116, 4.19, 10.253], [9.067, 2.102, 5.354], [6.045, 9.511, 10.8], [9.126, 8.83, 7.512], [1.046, 6.077, 11.649], [10.117, 4.784, 8.236], [3.852, 3.66, 6.523], [1.049, 8.034, 7.579], [5.102, 8.449, 10.096], [8.272, 7.332, 5.511], [5.706, 0.946, 8.081], [7.362, 2.147, 9.789], [0.384, 10.133, 8.995], [5.2, 6.271, 7.138], [8.322, 10.027, 5.316], [3.523, 3.583, 8.083], [1.153, 0.722, 9.854], [0.757, 4.662, 10.984], [0.32, 3.643, 12.154], [8.998, 9.613, 11.954], [2.605, 4.09, 5.611], [10.39, 8.672, 8.514], [2.552, 0.129, 10.462], [9.139, 7.23, 12.392], [2.428, 1.199, 14.117], [0.008, 2.076, 12.458], [7.806, 3.102, 12.895], [1.323, 4.971, 5.985], [8.034, 4.657, 5.708], [4.728, 7.453, 6.132], [4.507, 6.543, 8.585], [7.152, 0.854, 8.832], [3.943, 8.838, 6.428], [2.659, 7.539, 10.194], [4.949, 4.838, 6.433], [10.117, 4.746, 9.826], [9.481, 3.463, 7.532], [6.614, 1.457, 5.635], [8.233, 0.871, 7.613], [0.058, 4.29, 5.246], [7.175, 10.016, 9.752], [3.305, 1.305, 12.747], [3.894, 7.879, 9.237], [1.112, 4.947, 7.613], [1.286, 8.006, 5.966], [0.274, 1.256, 11.095], [3.834, 2.324, 10.314], [4.82, 10.1, 6.001], [6.773, 6.34, 7.399], [8.948, 1.972, 12.904], [9.893, 7.919, 9.861], [9.26, 3.594, 5.915], [5.319, 1.043, 6.491], [2.706, 3.023, 9.329], [1.906, 7.6, 15.872], [3.707, 0.977, 11.234], [9.29, 6.03, 7.596], [9.034, 8.709, 5.887], [0.013, 8.662, 5.238], [8.076, 6.075, 6.515], [2.578, 8.879, 5.577], [1.52, 6.485, 5.488], [8.101, 0.973, 5.99], [7.024, 5.554, 16.493], [2.008, 7.399, 11.684], [9.9, 8.379, 11.43], [0.937, 8.621, 11.847], [3.565, 8.89, 8.007], [4.25, 2.17, 6.095], [5.134, 0.26, 11.245], [0.905, 1.596, 13.703], [6.882, 5.37, 26.056], [1.245, 3.912, 19.125], [4.17, 5.607, 26.156], [4.583, 9.024, 22.497], [8.019, 4.162, 11.631], [5.823, 3.133, 16.353], [0.425, 8.842, 20.812], [4.287, 1.704, 26.195], [8.194, 0.255, 26.198], [9.109, 7.519, 15.604], [7.168, 5.208, 21.124], [3.967, 5.131, 22.464], [5.365, 7.049, 22.097], [6.952, 7.297, 25.369], [1.388, 3.563, 24.586], [5.249, 7.32, 26.589], [10.468, 3.487, 26.175], [5.467, 5.27, 11.665], [3.957, 9.388, 16.807], [3.134, 4.886, 19.036], [8.1, 1.516, 16.572], [3.863, 3.905, 15.852], [8.218, 1.358, 23.87], [8.94, 3.606, 22.406], [9.545, 9.077, 25.991], [6.167, 1.92, 21.014], [4.369, 1.999, 22.156], [8.704, 1.717, 20.13], [1.721, 0.031, 21.096], [8.011, 8.055, 26.762], [8.297, 6.18, 24.225], [9.16, 5.106, 25.749], [5.678, 1.953, 24.762], [9.564, 8.878, 22.387], [2.701, 2.113, 25.113], [4.881, 5.394, 24.341], [0.1, 7.223, 22.927], [2.316, 5.019, 25.593], [2.965, 10.496, 26.355], [8.47, 9.01, 24.28], [6.372, 3.875, 24.607], [4.955, 4.799, 14.395], [2.505, 6.47, 23.13], [3.264, 9.247, 24.073], [10.244, 6.766, 26.235], [4.16, 8.934, 25.825], [9.401, 1.68, 22.203], [10.462, 5.61, 18.736], [4.618, 3.654, 26.67], [5.478, 0.014, 26.315], [8.005, 3.294, 25.654], [9.219, 3.956, 18.933], [3.219, 5.939, 20.81], [9.19, 5.562, 22.382], [5.572, 3.67, 22.802], [9.372, 1.799, 25.532], [7.769, 9.842, 18.432], [0.193, 0.349, 26.143], [4.348, 3.675, 20.671], [7.106, 0.36, 20.22], [6.814, 0.114, 24.689], [1.589, 7.113, 21.221], [3.533, 5.295, 17.177], [2.864, 7.347, 26.051], [1.674, 0.217, 24.622], [2.7, 0.841, 22.726], [1.28, 6.824, 24.844], [5.785, 8.768, 24.422], [0.238, 1.989, 23.995], [0.008, 5.041, 24.116], [0.822, 8.793, 24.958], [2.94, 8.829, 21.331], [3.393, 8.668, 15.228], [8.35, 10.361, 21.728], [7.743, 3.811, 14.341], [0.569, 1.905, 20.917], [2.312, 10.125, 14.588], [5.322, 5.423, 19.207], [0.259, 5.418, 16.712], [0.925, 6.076, 15.085], [3.459, 1.011, 18.468], [2.23, 4.768, 14.863], [6.818, 0.24, 17.055], [5.401, 0.309, 22.892], [2.819, 3.588, 22.939], [6.38, 3.649, 10.711], [6.212, 3.883, 19.961], [7.983, 8.44, 13.362], [6.311, 2.59, 12.359], [5.992, 9.188, 20.823], [1.688, 6.54, 19.103], [3.471, 2.88, 18.063], [7.799, 7.261, 16.88], [5.182, 6.267, 13.244], [6.986, 6.777, 13.874], [1.689, 0.464, 18.999], [10.428, 5.815, 20.838], [8.157, 7.437, 21.699], [7.602, 3.663, 16.263], [3.651, 1.018, 20.427], [2.962, 7.343, 12.938], [5.95, 1.123, 18.499], [6.512, 8.696, 12.121], [0.312, 10.43, 22.789], [3.082, 2.107, 15.257], [10.34, 2.405, 19.117], [8.796, 6.787, 18.412], [6.574, 7.186, 20.593]]}, "structure_after_r2SCAN": {"cell_angstrom": [10.5, 10.5, 32.0], "elements": "O O O Si O O Si Si O O O O O O Si O O Si Si O O O Si O O Si Si Si Si O O O Si Si O O O O O O O O O Si O Si O O O O O O Si Si Si O Si O Si O Si O O Si O Si Si O O O O O O O Hf Hf O O O Hf O O O Hf O Hf Hf O O O O Hf O Hf O O Hf O Hf O Hf O O Hf O Hf O O O O O O Hf O O O O Hf Hf Hf O O O O O Hf O Hf O O O Hf Hf Hf O O Hf O Hf O O O O O Te O O O O O O Te Te O Te O O Te Te Te O O O O Te Te O O O O Te O O O O O O Te O Te", "tags": "010101000100110001111001111100000010100001110011001100111000000011110011212111122111122221111111211112222122122221112211222111121211211221221121111111111111111111111111111111111111", "positions_angstrom": [[1.491, 1.993, 8.86], [2.107, 4.236, 10.216], [9.067, 2.102, 5.354], [6.056, 9.537, 10.728], [9.126, 8.83, 7.512], [0.962, 6.085, 11.616], [10.117, 4.784, 8.236], [3.852, 3.66, 6.523], [1.049, 8.034, 7.579], [5.073, 8.434, 10.141], [8.272, 7.332, 5.511], [5.706, 0.946, 8.081], [7.386, 2.108, 9.816], [0.389, 10.134, 8.989], [5.2, 6.271, 7.138], [8.322, 10.027, 5.316], [3.523, 3.583, 8.083], [1.182, 0.71, 9.843], [0.744, 4.647, 10.972], [0.385, 3.617, 12.155], [9.075, 9.735, 11.884], [2.605, 4.09, 5.611], [10.39, 8.672, 8.514], [2.595, 0.105, 10.408], [9.058, 7.381, 12.45], [2.542, 1.243, 14.122], [0.082, 2.049, 12.477], [7.901, 3.107, 12.859], [1.323, 4.971, 5.985], [8.034, 4.657, 5.708], [4.728, 7.453, 6.132], [4.507, 6.543, 8.585], [7.152, 0.854, 8.832], [3.943, 8.838, 6.428], [2.664, 7.516, 10.218], [4.949, 4.838, 6.433], [10.102, 4.717, 9.82], [9.481, 3.463, 7.532], [6.614, 1.457, 5.635], [8.233, 0.871, 7.613], [0.058, 4.29, 5.246], [7.185, 9.965, 9.66], [3.376, 1.218, 12.724], [3.882, 7.876, 9.242], [1.112, 4.947, 7.613], [1.286, 8.006, 5.966], [0.351, 1.244, 11.109], [3.794, 2.364, 10.34], [4.82, 10.1, 6.001], [6.773, 6.34, 7.399], [9.025, 1.962, 12.932], [9.908, 7.926, 9.871], [9.26, 3.594, 5.915], [5.319, 1.043, 6.491], [2.692, 3.04, 9.326], [1.656, 7.807, 15.724], [3.728, 0.976, 11.187], [9.29, 6.03, 7.596], [9.034, 8.709, 5.887], [0.013, 8.662, 5.238], [8.076, 6.075, 6.515], [2.578, 8.879, 5.577], [1.52, 6.485, 5.488], [8.101, 0.973, 5.99], [7.407, 5.62, 16.388], [1.981, 7.362, 11.694], [9.898, 8.422, 11.433], [0.944, 8.606, 11.876], [3.565, 8.89, 8.007], [4.25, 2.17, 6.095], [5.184, 0.331, 11.11], [0.991, 1.544, 13.705], [6.912, 5.949, 25.645], [1.296, 4.493, 18.805], [4.2, 6.186, 25.745], [4.602, 9.608, 22.104], [8.136, 4.093, 11.549], [5.725, 3.527, 16.074], [0.444, 9.414, 20.401], [4.316, 2.284, 25.784], [8.224, 0.835, 25.787], [9.075, 7.842, 15.333], [7.125, 5.77, 20.722], [3.991, 5.703, 22.057], [5.399, 7.634, 21.717], [6.981, 7.877, 24.958], [1.418, 4.142, 24.176], [5.278, 7.899, 26.178], [10.498, 4.067, 25.764], [5.753, 5.352, 11.615], [3.788, 9.292, 17.13], [3.155, 5.494, 18.639], [7.6, 1.55, 15.737], [3.798, 4.279, 15.594], [8.247, 1.938, 23.472], [8.94, 4.167, 22.026], [9.574, 9.657, 25.58], [6.182, 2.478, 20.525], [4.405, 2.562, 21.69], [8.769, 2.187, 19.699], [1.738, 0.598, 20.675], [8.04, 8.635, 26.351], [8.327, 6.759, 23.814], [9.19, 5.686, 25.339], [5.707, 2.533, 24.351], [9.586, 9.453, 21.969], [2.73, 2.693, 24.703], [4.91, 5.974, 23.93], [0.121, 7.819, 22.547], [2.346, 5.599, 25.182], [2.995, 11.076, 25.944], [8.499, 9.59, 23.87], [6.402, 4.455, 24.197], [4.817, 5.29, 14.185], [2.541, 7.059, 22.717], [3.286, 9.848, 23.671], [10.273, 7.346, 25.824], [4.189, 9.513, 25.414], [9.41, 2.242, 21.797], [10.447, 6.168, 18.406], [4.647, 4.234, 26.259], [5.508, 0.594, 25.905], [8.035, 3.874, 25.243], [9.274, 4.513, 18.795], [3.292, 6.559, 20.399], [9.208, 6.124, 21.989], [5.566, 4.2, 22.41], [9.401, 2.378, 25.121], [7.82, 10.288, 18.079], [0.222, 0.929, 25.732], [4.396, 4.272, 20.258], [7.154, 0.91, 19.792], [6.844, 0.694, 24.279], [1.634, 7.699, 20.821], [3.488, 5.859, 16.748], [2.893, 7.927, 25.64], [1.703, 0.797, 24.211], [2.734, 1.421, 22.279], [1.31, 7.404, 24.433], [5.814, 9.348, 24.011], [0.27, 2.563, 23.589], [0.034, 5.614, 23.696], [0.852, 9.373, 24.547], [2.962, 9.415, 20.936], [3.37, 8.638, 15.492], [8.327, 10.926, 21.37], [7.883, 3.954, 14.236], [0.595, 2.503, 20.53], [2.572, 10.248, 14.789], [5.329, 5.948, 18.689], [0.095, 5.686, 16.427], [0.822, 6.279, 14.812], [3.421, 1.542, 18.012], [2.024, 4.868, 14.709], [6.632, 0.298, 16.713], [5.423, 0.895, 22.468], [2.808, 4.196, 22.523], [6.458, 3.657, 10.711], [6.235, 4.492, 19.509], [8.018, 8.728, 13.37], [6.383, 2.628, 12.373], [6.034, 9.746, 20.449], [1.686, 7.102, 18.716], [3.457, 3.433, 17.702], [7.728, 7.454, 16.542], [5.226, 6.599, 12.943], [6.814, 7.212, 14.026], [1.661, 1.063, 18.591], [10.49, 6.38, 20.502], [8.187, 7.993, 21.27], [7.544, 3.68, 16.093], [3.672, 1.564, 19.943], [2.89, 7.209, 12.982], [5.874, 1.422, 18.036], [6.593, 8.829, 12.061], [0.328, 11.012, 22.364], [3.164, 2.339, 15.115], [10.416, 3.003, 18.753], [8.774, 7.315, 18.104], [6.587, 7.795, 20.21]]}, "run_times": ["melt and quench of 2 cells with the learned potential PET-MAD, 64 runs (180 atoms): 2,871 to 10,060 s each on 4 vCPUs (AMD EPYC, Intel Xeon).", "r²SCAN relaxation, 128 runs (180 atoms): 181 to 1,734 s each on 16 vCPUs (AMD EPYC, Intel Xeon).", "HSE06 single point, 4 runs (180 atoms): 1,315 to 2,470 s each on 16 vCPUs (Intel Xeon)."]}